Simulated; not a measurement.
{"formula": "C12H14CoLiN10O2", "space_group": "C2/c", "property": "orbital make-up of the electronic states", "method": {"name": "r²SCAN+rVV10, with Löwdin's projections of the states", "program": "our DFT code", "known_error": "In our tests on 61 crystals, our DFT code and VASP agreed within 0.05 eV on a centre and 1 point on a share nine times in ten, but another choice of orbitals often changes a share by 10 to 60% of itself, and typically moves a centre by 0.1 eV, or by 0.3 for an early metal's d and 0.7 for a metal's p."}, "notes": ["Our DFT code projects the states on free atoms' orbitals, made orthogonal by Löwdin's method, and our own script averages over energy, so counts and shares are approximate.", "A shell's centre is the mean energy of the middle 80% of its filled states, over all its element's atoms, and its marks are the means around their 10% and 90% points. Its count includes its share of the bonds, so a formally empty shell has one too.", "Energies are from the valence-band top, and states are counted down to −12 eV. A shell may have gaps between its marks, so its centre is a mean and needn't be a level. Weight in a distant band can pull a mark far out, and the centre too.", "The shares of the highest filled and the lowest empty state are means over any states that are degenerate with them. Those within 0.3 eV can differ, since a flatter band nearby can outweigh that state.", "The rest of the states lies in shells that aren't named, such as most elements' outer s, or in no orbital, as between the atoms. Most metals' empty p shells aren't projected on, so their neighbours' counts and shares take in part of that weight.", "The remaining notes are on the crystal's structure and ground state.", "The gap in r²SCAN+rVV10 is typically 20 to 30% too narrow, by our tests."], "caution": "Some of these results are doubtful; see the notes after them.", "values": {"filled_shells": {"Co 3d": {"electrons_per_atom": 7.6, "centre_eV": -1.71, "lower_mark_eV": -5.1, "upper_mark_eV": -0.2}, "C 2p": {"electrons_per_atom": 2.6, "centre_eV": -3.76, "lower_mark_eV": -8.0, "upper_mark_eV": -0.5}, "O 2p": {"electrons_per_atom": 5.1, "centre_eV": -3.32, "lower_mark_eV": -7.1, "upper_mark_eV": -1.2}, "N 2p": {"electrons_per_atom": 3.6, "centre_eV": -3.38, "lower_mark_eV": -8.7, "upper_mark_eV": -1.1}, "H 1s": {"electrons_per_atom": 0.5, "centre_eV": -6.72, "lower_mark_eV": -10.3, "upper_mark_eV": -4.7}}, "shares_within_0.3_eV_of_the_valence_band_top_percent": {"C 2p": 45, "Co 3d": 36, "N 2p": 18, "O 2p": 1, "the rest": 1}, "shares_within_0.3_eV_of_the_conduction_band_bottom_percent": {"Co 3d": 43, "C 2p": 13, "N 2p": 4, "H 1s": 1, "the rest": 39}, "shares_of_the_highest_filled_state_percent": {"C 2p": 68, "Co 3d": 16, "N 2p": 15}, "shares_of_the_lowest_empty_state_percent": {"Co 3d": 43, "C 2p": 12, "N 2p": 4, "H 1s": 2, "the rest": 39}}, "structure": {"cell": {"a": 15.427, "b": 7.603, "c": 16.709, "beta": 113.52}, "sites": [["Li", "4e", 0, 0.3596, 0.25], ["Co", "4a", 0, 0, 0], ["C", "8f", 0.0094, 0.1479, 0.0924], ["C", "8f", 0.0194, 0.1871, 0.9366], ["C", "8f", 0.1308, 0.033, 0.5493], ["C", "8f", 0.1555, 0.4731, 0.5825], ["C", "8f", 0.189, 0.0348, 0.3482], ["C", "8f", 0.2273, 0.0534, 0.2881], ["O", "8f", 0.106, 0.4777, 0.7948], ["N", "8f", 0.0136, 0.2326, 0.1517], ["N", "8f", 0.0342, 0.3004, 0.8972], ["N", "8f", 0.1763, 0.4521, 0.6671], ["N", "8f", 0.2126, 0.048, 0.5777], ["N", "8f", 0.2365, 0.4824, 0.5722], ["H", "8f", 0.0813, 0.4004, 0.8283], ["H", "8f", 0.0861, 0.4817, 0.5311], ["H", "8f", 0.1167, 0.0334, 0.3416], ["H", "8f", 0.1294, 0.4443, 0.6968], ["H", "8f", 0.1671, 0.4829, 0.3382], ["H", "8f", 0.1948, 0.0694, 0.2185], ["H", "8f", 0.2431, 0.4884, 0.5136]], "relaxed_in": "r²SCAN+rVV10", "starting_structure": "a measured one from the Crystallography Open Database"}, "ground_state": {"method": "r²SCAN+rVV10", "program": "our DFT code", "energy_above_hull_meV_per_atom": 202, "magnetic_order": "none"}, "notes_on_the_results": {"notes": ["What a shell has below the lowest energy that is counted, as in the 2s bands of N, O and F, is left out, so its count can be short. That limit may run through a band here, so the marks and centres of H 1s may depend on it."]}, "run_times": {"this_property": ["Our DFT code, r²SCAN+rVV10 single point with density of states (80 atoms, 4×4×4 k-mesh, 9×9×9 k-mesh for the density of states): 7.3 min on 16 vCPUs (AMD EPYC)."]}}